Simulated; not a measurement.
{"material": "amorphous Si₈₄Al₁₀Mg₆ oxide", "nominal_atomic_percent": {"Al": 3.46, "Mg": 2.08, "O": 65.4, "Si": 29.07}, "how_its_cells_were_made": "The learned potential PET-MAD-S 1.6 cooled 6 melts of about 101 atoms (starting temperature 4000 to 4500 K) at 89 to 99 K/ps, with its pressure corrected to DFT's, to 45% of their starting temperature, and then to 300 K in a few ps. VASP, in r²SCAN+rVV10 without spin, then relaxed each glass's atoms and volume at 0 K. Springs kept the hot anions from pairing. So fast a quench leaves more disorder than a real glass has, and the composition may really crystallise or unmix.", "cell": "Number 1 of 6. One cell's values scatter about the glass's.", "atoms_in_the_cell": {"Al": 4, "Mg": 2, "O": 66, "Si": 29}, "structure": {"method": "A learned potential's quench, last relaxed in r²SCAN+rVV10 by our DFT code.", "cubic_cell_side_angstrom": 11.543, "positions_angstrom": {"Al": [[4.37, 6.91, 3.83], [8.1, 8.05, 4.09], [0.05, 7.28, 7.47], [3.87, 0.77, 9.12]], "Mg": [[2.46, 6.89, 5.9], [4.71, 9.82, 8.72]], "O": [[1.98, 11.11, 2.77], [8.65, 11.5, 1.68], [2.85, 11.54, 0.4], [0.8, 10.97, 10.3], [6.96, 9.84, 0.83], [1.17, 1.95, 6.72], [5.04, 1.15, 5.17], [9.39, 3.73, 11.05], [8.83, 9.36, 10.58], [1.51, 6.42, 10.89], [7.86, 9.62, 3.44], [1.14, 7.26, 1.79], [10.28, 10.0, 6.3], [11.2, 8.22, 11.34], [11.47, 9.77, 3.91], [5.49, 5.07, 1.58], [10.2, 11.03, 8.76], [5.17, 1.22, 10.12], [1.58, 6.7, 7.97], [0.66, 8.2, 5.98], [9.36, 8.92, 1.49], [6.39, 9.48, 9.73], [7.02, 2.51, 0.12], [10.66, 8.41, 8.37], [10.74, 6.05, 6.58], [2.74, 2.17, 4.51], [0.02, 1.71, 9.12], [5.4, 5.59, 4.16], [6.96, 8.03, 5.38], [1.98, 2.11, 1.67], [7.42, 7.14, 9.15], [8.97, 6.85, 11.25], [2.68, 4.11, 0.05], [2.93, 5.13, 6.56], [11.17, 0.11, 2.1], [0.53, 0.68, 4.61], [1.75, 4.7, 2.43], [10.26, 0.66, 11.2], [3.28, 5.24, 9.29], [0.15, 6.12, 4.0], [3.97, 6.45, 11.54], [5.19, 10.15, 5.62], [2.62, 6.68, 3.9], [8.05, 6.75, 2.95], [9.33, 5.17, 4.53], [4.67, 0.0, 7.69], [5.72, 8.54, 7.59], [7.2, 4.96, 10.46], [2.63, 1.86, 8.89], [9.79, 2.29, 1.69], [7.52, 0.13, 10.47], [2.11, 8.99, 11.47], [3.3, 10.63, 9.66], [4.82, 7.54, 2.27], [5.01, 3.15, 3.39], [7.41, 4.15, 3.09], [2.8, 11.52, 5.88], [1.18, 4.01, 8.36], [6.42, 7.14, 0.12], [4.29, 7.77, 5.42], [7.53, 2.53, 9.36], [9.86, 7.83, 4.8], [4.13, 0.91, 2.62], [9.66, 4.89, 1.91], [0.16, 3.73, 0.63], [8.26, 9.4, 7.83]], "Si": [[5.82, 4.5, 3.08], [1.13, 7.72, 0.23], [5.58, 8.6, 5.9], [10.13, 3.68, 0.95], [4.43, 11.5, 6.07], [2.22, 10.49, 10.89], [0.48, 11.19, 3.36], [2.73, 0.68, 1.85], [8.18, 9.98, 1.94], [11.09, 0.34, 9.83], [9.62, 8.3, 0.02], [6.7, 1.52, 10.39], [7.5, 6.51, 10.66], [1.4, 6.18, 2.98], [8.58, 5.24, 3.08], [11.02, 9.02, 5.25], [9.89, 9.72, 7.88], [10.46, 6.19, 5.03], [2.88, 5.52, 10.81], [1.81, 1.23, 5.45], [5.19, 6.58, 1.05], [9.97, 0.76, 1.25], [7.1, 8.56, 8.52], [7.42, 10.14, 10.86], [2.27, 5.19, 7.99], [7.85, 3.51, 10.64], [4.25, 1.88, 3.93], [1.25, 2.4, 8.29], [1.66, 3.63, 1.21]]}}, "density": {"method": "The volume that VASP's r²SCAN+rVV10 gave after the learned potential's quench.", "known_error": "It was 4% from the measured density (root mean square) in 45 oxide glasses and dense films.", "g_per_cm3": 2.19}, "thermal_conductivity": {"method": "Calculated by the harmonic theory of Allen and Feldman, in r²SCAN+rVV10 without spin, by our plane-wave PAW DFT code. That relaxed the cell's atoms again at its volume, to 0.003 eV/Å, and found its force constants by perturbation theory, at 500 eV and Γ. They were interpolated to 4×4×4 wavevectors, with the long-ranged forces of the Born charges. A mode's diffusivity sums its couplings to the others by the heat flux, and we gave that sum's delta function a Gaussian's standard deviation of 1.5 meV, which is four spacings of the lower half of the modes. The modes have Bose–Einstein statistics, and the structure is frozen at every temperature. Anharmonicity, the long free paths of sound waves, any electrons' heat and a film's interfaces are left out.", "known_error": "It usually reads low, and it failed its check on films. For about 55 bulk oxide glasses at room temperature, it gave a median 0.8 of the measured value, and 0.65 to 1.1 for eight in ten. About a quarter of those were measured as diffusivities, which we multiplied by our own heat capacities. For 19 oxide and nitride films the median was 0.8 too, but that range was 0.5 to 1.6, and it predicted the changes between one laboratory's films no better than assuming none. In–Zn and In–Ga–Zn oxides read 0.45 to 0.75, and no oxide of Hf or Zr could be checked. Other temperatures are nearly unchecked, and the cold values can be much lower still, as Si₃N₄'s was at 100 K.", "at_300_k_w_per_m_k": 0.881, "along_x_y_and_z_at_300_k_w_per_m_k": [0.831, 0.941, 0.87], "by_temperature_w_per_m_k": {"100 K": 0.43, "150 K": 0.604, "200 K": 0.726, "250 K": 0.814, "300 K": 0.881, "400 K": 0.972, "500 K": 1.03, "600 K": 1.07}}, "dielectric_response": {"method": "Perturbation theory in r²SCAN+rVV10 by our DFT code, on a shifted 2×2×2 mesh, with the ions' part from the harmonic modes at Γ. One soft mode can dominate that part in a cell.", "known_error": "These weren't themselves checked against measurements. In 356 oxide cells both constants were a median 2% above those of a method in VASP, whose static constant erred by about 25% against measured oxides. That one was 1.6 to 1.8 times too high for five of nine films with much La or Zr, and only 0.4 to 0.6 of the four highest measured constants, those of Nb₂O₅, SrTa₂O₆, LaLuO₃ and a bismuth borate.", "electronic_dielectric_constant": 2.13, "static_dielectric_constant": 3.92, "mean_born_charges_e": {"Al": 2.55, "Mg": 1.96, "O": -1.59, "Si": 3.13}}, "run_times": ["r²SCAN+rVV10 relaxation, perturbation theory with a field and Allen–Feldman sums in our DFT code (101 atoms): 461 s on 16 vCPUs (AMD EPYC)."]}